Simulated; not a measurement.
{"step": "CH3* → CH2* + H*", "covered_by": "CH3*, 8 in the cell, or 7.8 a nm²", "face": "IrAl(110)", "about": "Part of a network of reactions for the thermal atomic layer deposition of IrAl on itself. The slab was cut from the crystal at rev-vdW-DF2's lattice (a = 3.006 Å), and is 6.5 Å thick, with its lowest 50% of atoms held and Al and Ir outermost. In rev-vdW-DF2 it had the lowest surface energy, by only 1 to 3%, of 8 endings of 5 low-index faces that aren't polar, each in its smallest cell, at chemical potentials midway between those of the film's equilibria with its two neighbouring solids. In rev-vdW-DF2's tests of this slab with Cl, CO and an adatom, a finer k-mesh than the energies' moved an energy of adsorption by up to 0.04 eV (2.2%), a wider cell (where the site was the same) by 0.02 eV (1.0%), and more held layers by 0.08 eV (4.1%), where the percentages are of those energies' mean size.", "method": "Plane-wave PAW DFT in our DFT code. rev-vdW-DF2 made the structures and vibrations, from starts that learned potentials proposed, and r²SCAN+rVV10, optB88-vdW and RPBE are single points on those structures. optB88-vdW is close kin to rev-vdW-DF2, so their agreement shows little. RPBE has no dispersion, so it binds large fragments too weakly, to the slab and to each other. A star marks what is adsorbed. Energies are electronic, with no zero-point energy unless they say so. PET-MAD ran with D3 dispersion. The slab is Al32Ir32, with its lowest 32 atoms held, in a cell of 1.02 nm² by 22.5 Å, with a dipole correction. Its k-mesh is 2×2 shifted for structures and 3×3 for energies, which are extrapolated from a Gaussian smearing of 0.2 eV. Each energy had a search for lower electronic states. rev-vdW-DF2's also tested for a magnet, and the other methods have spin only where it found one. In a bond or a structure the slab's atoms are marked (s) and the layer's (l), and z is from the slab's highest atom under the layer alone. Atoms count as bonded within 1.22 times the sum of their covalent radii plus 0.1 Å, and hollows of different stacking aren't told apart. Wavenumbers are with the slab held still, so by the reduced mass the stretch of a bond to one of its atoms is too low, by up to about half where that atom is much the lighter. The layer is held still too, so the stretch of a heavy atom's bond to one of its light atoms can be several times too low. The layer's copies are spectators, and whatever the equation names is added to them. Every structure has that same count, which stay whole on the slab but are arranged anew, and its energy is taken against the layer alone, as its own search arranged it, which needn't be the lowest way. What is added can squeeze the spectators into the rest of a small cell, which can cost more than on a wide face at this coverage. Only a metal atom that is added, bare or in a complex, may bond to spectators, and not if one of its ligands is their like. Any other bond to one counts as another species, and so as another step. Whether such a layer would form, or last at a process's temperature, isn't tested here. Each reactant and product is at its lowest found, in a cell of its own with the whole layer.", "the_layer_alone_in_rev-vdW-DF2": {"copies_by_their_bonds": {"C to 1 Ir": 8}}, "search": "The learned potential PET-MAD began 18 scans and 40 guesses with the bonds half made, tried tops in 64 further arrangements of the spectators, and refined the lowest. DFT tried 3 of its lowest paths, and a lower one may exist. Moves between sites, of the spectators too, are taken to be faster than the step.", "known_errors": ["Against 15 barriers of small molecules on Ru, Rh, Ir and NiAl, derived from measurements (three are those of functionals that match molecular beams, one of them RPBE), the mean absolute error was 0.41 eV (46% of the mean size) in rev-vdW-DF2, 0.50 (55%) in r²SCAN+rVV10, 0.35 (39%) in optB88-vdW and 0.16 (18%) in RPBE. On average rev-vdW-DF2 put the 7 from the gas 0.56 eV (77%) too low, the 5 splittings on the surface 0.29 eV (31%) too low and the 3 recombinations 0.28 eV (22%) too high. In rev-vdW-DF2, 29 differences between them of over 0.2 eV (0.87 on average) were 58% off, and 86% had the right sign. So rev-vdW-DF2 missed our pass mark (0.2 eV and 25%, with differences under 50% off and 85% right in sign). RPBE met it. Trends between faces are barely tested. No measured case had a halogen, a precursor or a large ligand, or was on Mo or a silicide.", "That check is of clean faces. Among spectators only two values were checked, water's binding among O on Ru and CO's barrier to burning among O on Rh (with 0.44 of a layer, against the measured 0.5), and the mean absolute error was 0.18 eV (20% of the mean size) in rev-vdW-DF2, 0.33 (37%) in r²SCAN+rVV10, 0.18 (21%) in optB88-vdW and 0.27 (30%) in RPBE. These are too few for a pass.", "A lower arrangement may exist. A fragment that is no step's reactant has seldom had such a start.", "Of 161 random states and tops on covered faces, a search twice as long from another seed found one lower by over 0.1 eV for 29 (18%), by 1.12 eV at most, and only a higher one for 25. It found one for 1 of the 2 that had none.", "In 14 random cases with no spin in the narrower cells, VASP's r²SCAN+rVV10 gave the saddles' heights over their two ends within 0.008 eV of this program's on average (1.0% of their mean size), and 0.04 eV at worst."], "outcome": "The top is a saddle that was converged on DFT's forces, with a negative curvature along its mode. DFT relaxations from its two sides gave the structures before and after it. Those could stop at 0.05 eV/Å, so either may be a shelf and no true minimum.", "top_above_the_reactants_eV": {"covered": {"rev-vdW-DF2": 0.67, "r²SCAN+rVV10": 0.65, "optB88-vdW": 0.73, "RPBE": 0.72, "range": "0.08 eV, 12% of their mean size (0.08 eV without RPBE)"}, "clean": {"rev-vdW-DF2": 0.48, "r²SCAN+rVV10": 0.39, "optB88-vdW": 0.62, "RPBE": 0.59}}, "top_above_the_products_eV": {"covered": {"rev-vdW-DF2": 0.94, "r²SCAN+rVV10": 1.18, "optB88-vdW": 0.93, "RPBE": 0.93, "range": "0.25 eV, 25% of their mean size (0.25 eV without RPBE)"}, "clean": {"rev-vdW-DF2": 0.53, "r²SCAN+rVV10": 0.55, "optB88-vdW": 0.55, "RPBE": 0.51}}, "reaction_energy_eV": {"covered": {"rev-vdW-DF2": -0.28, "r²SCAN+rVV10": -0.53, "optB88-vdW": -0.2, "RPBE": -0.2, "range": "0.33 eV, 109% of their mean size (0.33 eV without RPBE)", "signs": "agree"}, "clean": {"rev-vdW-DF2": -0.05, "r²SCAN+rVV10": -0.17, "optB88-vdW": 0.07, "RPBE": 0.08}}, "rise_of_the_top_from_the_clean_face_eV": {"rev-vdW-DF2": 1.27, "r²SCAN+rVV10": 1.17, "optB88-vdW": 1.29, "RPBE": 1.68, "range": "0.51 eV, 38% of their mean size (0.12 eV without RPBE)", "signs": "agree"}, "rates": {"about": "By transition-state theory, at kT/h over the highest in free energy of the top and the two sides, with no tunnelling, diffusion or count of equivalent paths. Where two fragments meet, a constant is per site, and is to be multiplied by both coverages. The adsorbate's atoms vibrate harmonically on a rigid slab, with imaginary modes and those under 50 cm⁻¹ raised to that, which understates the entropy of what is loosely bound. They leave out the layer's own vibrations and the entropy of its arrangements.", "°C": [200, 300, 400], "forward": {"rev-vdW-DF2_zero_point_change_to_the_top_eV": -0.19, "rev-vdW-DF2_prefactor_over_the_top_at_300_°C_per_s": "6.6e+12", "log10_rate_constant_per_s": {"rev-vdW-DF2": [7.7, 8.7, 9.3], "r²SCAN+rVV10": [7.9, 8.8, 9.5], "optB88-vdW": [7.1, 8.1, 8.9], "RPBE": [7.1, 8.2, 8.9], "range": [0.8, 0.7, 0.6], "range_without_RPBE": [0.8, 0.7, 0.6]}}, "backward": {"rev-vdW-DF2_zero_point_change_to_the_top_eV": -0.05, "rev-vdW-DF2_prefactor_over_the_top_at_300_°C_per_s": "7.1e+12", "log10_rate_constant_per_s": {"rev-vdW-DF2": [3.3, 5.0, 6.2], "r²SCAN+rVV10": [0.8, 2.9, 4.4], "optB88-vdW": [3.5, 5.1, 6.3], "RPBE": [3.4, 5.1, 6.3], "range": [2.7, 2.2, 1.9], "range_without_RPBE": [2.7, 2.2, 1.9]}}}, "in_rev-vdW-DF2": {"apart": {"CH3*": "C to 1 Ir", "CH2*": "C to 2 Al and 2 Ir", "H*": "H to 1 Ir"}, "along_the_path": {"before": {"eV_against_the_top_on_the_structures_mesh": -0.67, "parting_C1–H4_Å": 1.11, "bonded": "C to 1 Al and 1 Ir"}, "top": {"eV_against_the_top_on_the_structures_mesh": 0.0, "parting_C1–H4_Å": 1.58, "bonded": "C to 2 Al and 1 Ir; H to 1 Al and 1 Ir"}, "after": {"eV_against_the_top_on_the_structures_mesh": -0.14, "parting_C1–H4_Å": 2.03, "bonded": "C to 1 Al and 1 Ir; H to 1 Ir"}}, "at_the_top": {"bonds_to_the_slab_Å": {"C1–Al(s)": [2.12, 2.53], "C1–Ir(s)": [2.15], "H4–Ir(s)": [1.75], "H4–Al(s)": [1.91]}, "own_bonds_Å": {"C1–H2": 1.1, "C1–H3": 1.11}, "bader_charge_e": -0.72, "bader_charges_e": {"C1": -0.7, "H2": 0.05, "H3": 0.0, "H4": -0.07}, "work_function_eV": {"the_layer_alone": 4.68, "with_it": 4.49}, "wavenumbers_cm-1": "728i 264 400 489 613 736 877 997 1289 1392 2870 2951", "to_the_nearest_spectators_Å": ["H3–H(l) 2.19", "H4–H(l) 2.19", "H3–H(l) 2.29"], "structure_Å": "C1 0.00 0.00 1.58; H2 0.17 0.73 2.39; H3 -0.34 -0.91 2.11; H4 1.21 -0.90 1.10; Al(s) -0.50 -1.84 -0.07; Al(s) 1.29 0.69 0.05; Ir(s) -1.37 0.68 0.07; Ir(s) 2.18 -1.84 -0.02; H(l) 0.48 -2.92 2.45; H(l) 2.55 0.22 2.41; H(l) -2.59 -0.87 2.53"}}, "run_times": ["a search for a fragment's layers with the learned potential PET-MAD (120 atoms): 3,620 s on 16 vCPUs (AMD EPYC).", "anneals by molecular dynamics, and relaxations with a learned potential, and not DFT (96 atoms): 105 s on one shared H100.", "relaxations with a learned potential, and not DFT (96 atoms): 1 s on one shared H100.", "rev-vdW-DF2 relaxation of a slab in our DFT code, 4 runs (96 atoms): 58 to 93 s each on 16 vCPUs (AMD EPYC).", "rev-vdW-DF2 single point on a slab in our DFT code, with a search for lower electronic states, 3 runs (96 to 100 atoms): 17 to 259 s each on 16 vCPUs (AMD EPYC).", "a search for a fragment's poses with the learned potential PET-MAD (68 atoms): 53 s on 16 vCPUs (AMD EPYC).", "a search for a step's saddles with the learned potential PET-MAD, 2 runs (68 to 100 atoms): 232 to 1,310 s each on 16 vCPUs (AMD EPYC).", "a search for a fragment's poses among spectators with the learned potential PET-MAD (100 atoms): 372 s on 16 vCPUs (Intel Xeon).", "rev-vdW-DF2 search for a saddle and its ends in our DFT code, with the learned potential PET-MAD choosing the steps (100 atoms): 418 s on 16 vCPUs (AMD EPYC).", "r²SCAN+rVV10 single point on a slab in our DFT code, with a search for lower electronic states, 2 runs (96 to 100 atoms): 110 to 178 s each on 16 vCPUs (AMD EPYC, Intel Xeon).", "optB88-vdW single point on a slab in our DFT code, with a search for lower electronic states, 2 runs (96 to 100 atoms): 31 to 37 s each on 16 vCPUs (AMD EPYC).", "RPBE single point on a slab in our DFT code, with a search for lower electronic states, 2 runs (96 to 100 atoms): 29 to 34 s each on 16 vCPUs (AMD EPYC).", "rev-vdW-DF2 force constants of an adsorbate by finite differences in our DFT code (100 atoms): 556 s on 16 vCPUs (Intel Xeon)."]}